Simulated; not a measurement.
{"formula": "LuCrO2", "space_group": "P2/c", "property": "refractive index and optical absorption", "method": {"name": "r²SCAN+U by independent particles, moved to HSE06's gap, without excitons, local fields, phonons or spin–orbit coupling", "program": "dft", "known_error": "We have no test on magnets, and in our tests on 54 other crystals with direct gaps over 1.2 eV, it missed the refractive index measured below the gap by 3% on average."}, "notes": ["In a magnet one shift for all transitions is crude, and those within an ion's own shell, which colour many such crystals, are missing.", "r²SCAN puts lutetium's filled 4f level too high, so it may form the valence top here or mix into it, where a real crystal's doesn't.", "HSE06 can hold up moments and open a false gap in a compound that is really a metal, as many with one d electron or a mixed valence are.", "The onsets share the error of HSE06's gap. In our tests on 44 magnetic insulators of 3d metals, HSE06 missed the measured gap, mostly an edge of absorption, by 0.7 eV on average, and was usually too wide.", "The remaining notes are on the crystal's structure and ground state.", "A non-collinear magnetic order, of which none was calculated, may be lower.", "In our tests on oxides, the gap in r²SCAN with a U missed measured ones by 0.5 eV on average, and was about as often too wide as too narrow.", "r²SCAN+U can choose the wrong magnetic order, or give one to a crystal that really has none."], "caution": "The crystal's structure or ground state is in some doubt; see the notes after the results.", "structure": {"cell": {"a": 6.365, "b": 3.387, "c": 5.868, "beta": 107.86}, "sites": [["Lu", "2e", 0, 0.2493, 0.25], ["Cr", "2f", 0.5, 0.719, 0.25], ["O", "4g", 0.1755, 0.2514, 0.6417]], "relaxed_in": "r²SCAN+U (U = 1 eV on Cr)", "starting_structure": "a calculated one from the Alexandria database"}, "values": {"refractive_index_at_long_wavelengths": 2.97, "electronic_permittivity": 8.83, "refractive_index_at_589_nm": 1.93, "refractive_index_at_589_nm_by_polarisation": {"along b": 2.15, "along c": 1.9, "perpendicular to the bc plane": 2.29}, "birefringence_at_long_wavelengths": 1.335, "birefringence_at_589_nm": 0.389, "abbe_number": null, "onset_of_direct_absorption_at_1_per_μm_eV": 1.15, "onset_above_band_gap_eV": 0.72, "onset_of_direct_absorption_at_10_per_μm_eV": 1.18, "direct_absorption_at_589_nm_per_μm": 39, "efficiency_of_an_ideal_solar_cell_0.5_μm_thick_by_direct_absorption_percent": 6.9}, "ground_state": {"method": "r²SCAN+U", "program": "dft", "energy_above_hull_meV_per_atom": 236, "magnetic_order": "antiferromagnetic"}, "notes_on_the_results": {"notes": ["Every transition is moved up by 0.21 eV, which makes the least direct gap 1.15 eV, as in HSE06. The band gap in HSE06 is 0.44 eV, and without phonons nothing is absorbed between the two.", "The transition across r²SCAN+U's least direct gap is allowed: its Kane energy 2|p|²/m is 1.40 eV, as a mean over polarisations.", "Some polarisation reaches 1 per μm at 1.15 eV, and at 1.42 eV all of them do, a spread of 0.27 eV. The first polarisation lies along c and the last perpendicular to the bc plane, 89° apart.", "Up to 8 eV, the mean ε₂, smoothed by 0.1 eV, has a peak of 12 at 1.9 eV.", "Light of 589 nm lies above the direct gap, so the index there is the real part of a complex one, which we haven't tested and which can change fast with the wavelength. The mean index doesn't rise from 656 nm to 486, where it is 3.01 and 1.64, so it has no Abbe number.", "Sunlight (AM1.5G) offers 66.8 mA/cm² above the band gap of 0.44 eV, of which a film 500 nm thick on a mirror, with no reflection at its front, absorbs 42.2 by direct transitions. With only the radiative loss of a perfect absorber with that gap, a film's efficiency would be 6.9%. With so indirect a gap a real film also absorbs with a phonon's help, as silicon does, and could be far more efficient.", "The remaining notes are on the crystal's structure and ground state.", "The crystal's relaxation began in space group R-3m with 4 atoms in the primitive cell, and didn't keep that symmetry.", "The lowest calculated mixture of competing phases rests on the fitted energy of Cr, with which that metal's compounds are usually off by 0.1 eV for each of its atoms, and seldom by over 0.3. Alloys and other metal-rich compounds of Cr are left out in r²SCAN+U, and one of them might lower the mixture."]}, "run_times": {"this_property": ["HSE06 single point with band energies (16 atoms, 36 k-points, bands at 6 k-points, spin-polarised): 61 s on 16 vCPUs (Intel Xeon).", "PBEsol+U single point, 2 runs (16 atoms, 12 k-points, spin-polarised): 11 to 15 s each on 4 vCPUs (Intel Xeon).", "PBEsol+U search for the lowest filling of the orbitals (16 atoms, 12 k-points, spin-polarised, light settings): 18 s on 4 vCPUs (Intel Xeon).", "HSE06 single point (16 atoms, 36 k-points, spin-polarised): 68 s on 16 vCPUs (Intel Xeon).", "r²SCAN+U single point with independent-particle optics (16 atoms, 160 k-points, 193 bands, k·p interpolation between the k-points, spin-polarised): 3.3 min on 16 vCPUs (Intel Xeon).", "r²SCAN+U single point with independent-particle optics (16 atoms, 160 k-points, 1 k-point for the optics, 62 empty bands, spin-polarised): 39 s on 16 vCPUs (Intel Xeon).", "Together these used 1.7 vCPU-hours."]}}